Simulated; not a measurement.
{"formula": "ScTaO4", "space_group": "Pnc2", "property": "point defect", "of": {"defect": "interstitial O"}, "method": {"name": "r²SCAN supercell at one k-point, searched from several starting structures in PBEsol, relaxed in VASP, given its energies by single points in our DFT code, corrected for its size, and set against HSE06's band edges", "program": "VASP 6.6.1 for the supercells' structures, with our DFT code for their energies, our DFT code for the band edges and the permittivity, and pydefect 0.10.1 for the correction", "known_error": "This sort of defect wasn't checked systematically, but donors' levels deeper than 0.1 eV were 0.4 eV from measured ones on average, and anion vacancies' 0.6 eV; formation energies were 0.5 eV off for Schottky and Frenkel pairs, nearly all in halides, and a like calculation of neutral oxygen vacancies was 0.8 eV off. All those tests but the oxygen vacancies' had VASP's energies for the supercells, and not our DFT code's. The cells weren't relaxed again in our DFT code, which would usually change the energies only slightly. A capture's relaxation and emission peak are more sensitive to that."}, "notes": ["Charges from +4 to −2 were calculated, in a supercell of 96 atoms whose images lie 11.1 Å apart. There, at one mean-value k-point, away from Γ, VASP relaxed 24 defect structures with PBEsol, and then, with r²SCAN, the best at each charge that the defect held. A relaxation stops, often at its first step in the second functional, once it is predicted to gain under 4 meV more in the first or 8 meV in the second, and that gain is counted. One that runs out of steps may have up to 50 meV left. The size correction (after Kumagai and Oba) uses a static permittivity of 21 to 27 by axis.", "The remaining notes are on the crystal's structure and ground state.", "In a wide-gap oxide of Ti, V, Nb, Ta, Mo or W, the gap in r²SCAN is typically 0 to 15% below the measured edge of absorption, by our tests."], "caution": "Some of these results are doubtful; see the notes after them.", "structure": {"cell": {"a": 5.141, "b": 4.781, "c": 5.686}, "sites": [["Sc", "2a", 0, 0, 0], ["Ta", "2b", 0.5, 0, 0.354], ["O", "4c", 0.1862, 0.212, 0.2857], ["O", "4c", 0.342, 0.738, 0.5638]], "relaxed_in": "r²SCAN", "starting_structure": "a calculated one from the Alexandria database"}, "values": {"host_band_gap_eV": 5.24, "stable_charges": [2, 0, -2], "further_charges_may_be_stable": true, "transition_levels": [{"charges": "+2/0", "above_valence_band_eV": 1.19, "below_conduction_band_eV": 4.05}, {"charges": "0/-2", "above_valence_band_eV": 2.59, "below_conduction_band_eV": 2.65}], "formation_energy_with_fermi_level_at_valence_band_top_eV": {"+3": 0.69, "+2": 0.5, "+1": 1.76, "0": 2.88, "-1": 5.93, "-2": 8.06}, "formation_energy_with_fermi_level_in_mid_gap_eV": 2.82, "growth_for_these_energies": {"favours_the_defect": "most", "chemical_potentials_from_elements_at_0_K_eV": {"O": -1.1}, "in_equilibrium_with": ["O₂ gas at 1000 K and 1 bar"]}, "opposite_growth": {"chemical_potentials_from_elements_at_0_K_eV": {"O": -4.46}, "in_equilibrium_with": ["elemental Ta", "solid Sc₂O₃ from the Materials Project"], "adds_to_formation_energy_eV": 3.36}, "capture_of_a_carrier": {"charge_before": -1, "captures": "hole", "zero_phonon_line_eV": 3.06, "relaxation_energy_eV": 2.12, "mean_phonon_energy_meV": null, "huang_rhys_factor": null, "classical_barrier_to_nonradiative_capture_eV": null, "emission_peak_if_radiative_eV": 0.94, "emission_width_at_300_K_eV": 0.84}}, "ground_state": {"method": "r²SCAN", "program": "our DFT code", "energy_above_hull_meV_per_atom": 17, "magnetic_order": "none"}, "notes_on_the_results": {"notes": ["Aligned by the mean electrostatic potential, HSE06's valence-band top lies 0.71 eV below r²SCAN's, and its conduction-band bottom 0.39 eV above r²SCAN's, whose gap is 4.14 eV with the supercell's settings. These values leave out spin–orbit coupling, which narrows the ground state's gap by 0.02 eV. Unless it is said below, a deep level stays put while those edges move, so its depth changes by that edge's shift.", "The formation energies and levels are from single points in our DFT code with r²SCAN, at the same k-point, on the structures that VASP relaxed: the perfect cell's and the defect's at charges of +4, +3, +2, +1, 0, −1 and −2. The elements' energies are our DFT code's too, as the chemical potentials are. The structures, the spins, the orbitals that decide which states count and the relaxation that follows a capture are VASP's. So are r²SCAN's own gap and band edges above, and the energy by which the perfect crystal traps a carrier, which therefore compares only roughly with the energies here.", "The level (+2/0) takes more than one electron at once, but there the charge +1 lies 0.07 eV higher, so near that a negative U isn't shown. The level (0/−2) takes more than one electron at once (negative U), and there the charge −1 lies 0.46 eV higher.", "At a charge of −2, it has 1 Ta at 2.06 Å, 3 Sc at 2.18 to 2.24 Å and 3 O at 2.21 to 2.38 Å, and one O atom has moved 1.0 Å away from it. At a charge of 0, it has 1 O at 1.50 Å. At a charge of +2, it has 2 O at 1.50 Å.", "At a charge of +4 it or the atoms near it can rearrange, but the best such structure that was found misses being stable by 0.01 eV where it comes nearest: it has 1 O at 1.31 Å.", "From its element at 0 K, whatever else that would form, it costs 1.10 eV less.", "At a charge of −1 the defect can capture a hole from the valence-band top, which frees 3.06 eV. The atoms then move, and give 2.12 eV to phonons, so the emission peaks at 0.94 eV. Of that relaxation, 0.28 eV is the correction for the cell's size, mostly for the ions' polarisation beyond it. The motion and its forces are only those within the cell. By the forces that set off that motion, the phonons' mean energy is 35 meV, and so the Huang–Rhys factor is 60. That makes the band 0.64 eV wide at half its height in the cold, and 0.84 eV at 300 K. The two states' parabolas cross 0.10 eV up, which is the classical barrier to capture without light. Any error in HSE06's gap passes into these energies. This capture is at the level (0/−1), 3.06 eV above the valence-band top and 2.18 eV below the conduction-band bottom. That isn't among the levels above, since the state at a charge of −1 misses being stable by 0.46 eV where it comes nearest. In that state, with one unpaired electron and 82% of the atoms' spin on two O, it has 3 O at 1.97 to 2.33 Å, 2 Ta at 2.07 to 2.16 Å and 1 Sc at 2.25 Å, and one O atom has moved 0.8 Å away from it. The atoms' path between the two charges isn't known, so the phonons' energy, the Huang–Rhys factor and the barrier can't be trusted. The hole is taken from its band's edge, though by this method it first traps itself in this crystal, by 0.71 eV, which would lower the zero-phonon line by as much. In our tests in GaN, this method's emission peaks were 0.15 to 0.9 eV too low.", "These numbers aren't settled, and are only for information. With the Fermi level at the valence-band top, the formation energy came out at 0.51 eV at a charge of +4.", "O₂ is taken as no richer than at 1000 K and 1 bar, and all else is at 0 K. With the Fermi level less than 1.21 eV below the conduction-band bottom its energy is below zero, so it would form until it had pushed the Fermi level back.", "At a charge of +3, where it isn't stable, the last carriers may be the band's own, which only so small a cell holds near the defect. Each charge's spin was chosen at a k-point that splits degenerate levels, and in PBEsol unless another came close there, so a higher one may be the true one. Only its likeliest places were calculated, so a lower one may have been missed. Only the nearest neighbours are listed, so longer bonds may be left out. In such a compound of Ta, HSE06's gap may be too wide as well as too narrow, and the levels' depths err with it. The edges' error also passes into the formation energies of charged states, and of those with a shallow or localised carrier.", "The remaining notes are on the crystal's structure and ground state.", "The crystal lies 17 meV per atom above another structure of this formula, one from the Materials Project in space group P2/c."]}, "run_times": {"this_property": ["Our DFT code, r²SCAN single point (12 atoms, 72 k-points): 10 s on 4 vCPUs (AMD EPYC).", "Our DFT code, HSE06 single point with band energies (12 atoms, 36 k-points, bands at 1 k-point): 24 s on 16 vCPUs (AMD EPYC).", "Our DFT code, r²SCAN single point with band energies (12 atoms, 128 k-points, bands at 4 k-points): 13 s on 4 vCPUs (AMD EPYC).", "Our DFT code, r²SCAN DFPT Γ-point phonons, permittivity and Born charges with their ground state (12 atoms, 72 k-points, further k-points of its own for the field's response): 25 s on 16 vCPUs (AMD EPYC).", "pydefect, finite-size charge corrections, 26 runs: 2 to 4 s each on 4 vCPUs, summing to 61 s.", "Our DFT code, r²SCAN single point, 8 runs (1 k-point): from 26 s (96 atoms) to 75 s (97 atoms, spin-polarised, charged cell) on 4 vCPUs, summing to 6.7 min.", "Its runs, timed or not, include those on the perfect crystal, and any on an element, but not those behind its hull of competing phases."]}}